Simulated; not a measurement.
{"formula": "La6Sn2ON", "space_group": "Fm-3m", "property": "electric field gradients and quadrupole couplings", "method": {"name": "r²SCAN+rVV10", "program": "dft", "known_error": "In our tests on 74 crystals, 83 quadrupole couplings of various elements lay typically 10% from the measured ones, and within 25% four times in five, though small ones can be far off."}, "notes": ["The gradients are for atoms at rest. Vzz is the tensor's principal value of largest size. A coupling is the size of eQVzz/h, for the isotope's tabulated quadrupole moment Q (Stone, IAEA, INDC(NDS)-0833, 2021).", "Spin–orbit coupling is left out, which can move the gradients at and beside Sn. In our tests it moved some heavy elements' by next to nothing, and Bi's in Bi₂Se₃ by over half."], "values": {"sites": {"La": {"Vzz_1e21_V_per_m2": -19.7, "asymmetry": 0.0, "Vzz_axis": "along ⟨100⟩ (along its bonds to N and O)", "isotope": "139La", "quadrupole_coupling_size_MHz": 98.2, "highest_NQR_line_MHz": 21.0}, "Sn": {"Vzz_1e21_V_per_m2": 0.0}, "O": {"Vzz_1e21_V_per_m2": 0.0}, "N": {"Vzz_1e21_V_per_m2": 0.0}}}, "structure": {"cell": {"a": 10.123}, "sites": [["La", "24e", 0.2518, 0, 0], ["Sn", "8c", 0.25, 0.25, 0.25], ["O", "4a", 0, 0, 0], ["N", "4b", 0.5, 0.5, 0.5]], "relaxed_in": "r²SCAN+rVV10", "starting_structure": "a calculated one from the Open Quantum Materials Database"}, "ground_state": {"method": "r²SCAN+rVV10", "program": "dft", "energy_above_hull_meV_per_atom": 0, "magnetic_order": "none"}, "notes_on_the_results": {"notes": ["Among the atoms of La, Vzz lies along 3 different directions."]}, "run_times": {"this_property": ["r²SCAN+rVV10 single point with electric field gradients (10 atoms, 12×12×12 k-mesh): 12 s on 16 vCPUs (AMD EPYC).", "r²SCAN+rVV10 single point with electric field gradients (10 atoms, 9×9×9 k-mesh): 14 s on 4 vCPUs (AMD EPYC).", "Together these used 4.1 vCPU-minutes."]}}